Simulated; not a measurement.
{"material": "PtCoO₂ on 6H-SiC(0001)", "family": "contacts to silicon carbide", "design": {"semiconductor": "6H-SiC", "face": "(0001)", "contact": "PtCoO2"}, "name": "PtCoO₂ on 6H-SiC(0001)", "semiconductor": "6H-SiC", "semiconductor_face": "(0001)", "contact": "PtCoO2", "contact_structure": "delafossite", "contact_space_group": "R-3m", "spin": "none, so any magnetic order is left out", "terminating_element": null, "segregated_element": null, "method": "Periodic cells of alternating semiconductor and contact, each with two interfaces and its own orientation of the contact, which takes the strain. The learned potential PET-MAD chose each cell's endings and arrangement. Our DFT code then relaxed all but the semiconductor's middle in r²SCAN (PAW, 480 eV). A barrier joins r²SCAN's Fermi level to the bulk's HSE06 band edges through the electrostatic potential in that middle, with spin–orbit coupling in the valence edge. It is the named face's, and the interface energy is the mean of that face's and the opposite one's. The interface energy is against the bulk semiconductor and the strained contact, whose strain energy is the learned potential's, at the chemical potentials given, which are in the middle of any range that is left free, and against the pure element for any added atoms. That with no reservoir has each cell at the potentials that favour it least, of those that the two crystals allow. A relaxation has settled once its forces are under 0.12 eV/Å and the next step promises under 0.03 eV, or once they are under 0.35 eV/Å and two steps have gained under 0.03 eV.", "check_against_measurements": {"summary": "This method failed its comparison with measurements on such contacts. Against 8 published barriers of cleanly laid or reacted contacts on bare 6H-SiC, it was 0.39 eV off (root mean square), and 0.18 eV too high on average. Seven more, on oxygen-covered 3C-SiC, were 0.71 eV too low. Over all 15, the difference between two contacts was 0.51 eV off, which is worse than the 0.41 eV of predicting none, and had the right sign in only 12 of 23 pairs that differ by 0.2 eV or more. Most compounds, and interface energies, are unchecked. The calculated gaps are 0.11 to 0.14 eV under the measured ones in Hara's thesis (Kyoto University). So these values are this method's, and aren't known to be a real contact's.", "properties": {}}, "notes": ["on this polar face the barrier is rough, as the potential's slope in the semiconductor's middle is followed in a straight line to the face", "every interface is clean and at 0 K; the search lets the outer 3 to 4 Å of each crystal mix, which for a reactive metal can take up most or all of the contact, as that may be only 11 Å thick", "the search is short and can miss the lowest arrangement, and the barriers have no image lowering or band bending", "the k-mesh is shifted to leave out the zone's centre, so states at a band's very edge aren't sampled; a negative barrier means that the Fermi level lies in the band, and its size is rough", "VASP supplied the band edges' small steps from the k-mesh to the true extrema, and the spin–orbit shift", "the search could add or remove outer atoms, so the element that meets the contact needn't be the one that usually ends this face"], "caution": "Some of these results are doubtful; see the notes after them.", "electron_barrier_eV": 1.67, "hole_barrier_eV": 1.24, "hse06_band_gap_eV": 2.91, "interface_energy_J_per_m2": -6.18, "interface_energy_with_no_reservoir_J_per_m2": -2.78, "values_are": "means over the cells", "cells_without_a_result": 0, "barrier_standard_error_eV": 0.27, "barrier_standard_error_is": "from the 0.27 eV by which such a contact's cells usually scatter", "chemical_potentials_against_the_elements_eV": {"Si": -0.36, "C": -0.36, "Pt": -1.44, "Co": -1.44, "O": -0.72}, "cells": [{"contact_face": "(0001)", "contact_strains_percent": [-5.6, -5.6], "area_angstrom2": 24.6, "formula": "C24Co12O26Pt8Si29", "electron_barrier_eV": 1.67, "hole_barrier_eV": 1.24, "interface_energy_J_per_m2": -6.18, "rough_electron_barrier_at_the_opposite_face_eV": 1.92, "k_mesh": [6, 6, 1], "largest_force_eV_per_angstrom": 0.102, "relaxation_settled": true, "thickest_mixed_layer_angstrom": 3.3, "contact_atoms": 46, "contact_atoms_over_3.6_angstrom_from_the_semiconductors": 25, "structure_from_the_learned_potential": {"lattice_angstrom": [[0.0, 5.329, 0.0], [-4.615, -2.664, 0.0], [2.824, 3.876, 42.6]], "species": ["Co", "Co", "Co", "Co", "O", "O", "O", "Si", "O", "O", "Si", "O", "O", "O", "O", "Si", "Si", "C", "C", "C", "Si", "Si", "Si", "C", "C", "C", "Si", "Si", "Si", "C", "C", "C", "Si", "Si", "Si", "C", "C", "C", "Si", "Si", "Si", "C", "C", "C", "Si", "Si", "Si", "C", "C", "C", "Si", "Si", "Si", "C", "C", "C", "Si", "Si", "Si", "C", "C", "C", "Si", "Si", "Si", "O", "O", "O", "Si", "O", "O", "Co", "Co", "Co", "Co", "O", "O", "O", "O", "Pt", "Pt", "Pt", "Pt", "O", "O", "O", "O", "Co", "Co", "Co", "Co", "O", "O", "O", "O", "Pt", "Pt", "Pt", "Pt"], "cartesian_positions_angstrom": [[-1.356, 2.411, -15.98], [-3.479, -1.774, -15.851], [-0.952, -0.642, -15.707], [-2.952, 0.748, -15.362], [-3.963, 2.135, -14.899], [-4.611, -0.554, -14.718], [-1.667, 0.173, -14.114], [-0.711, 1.342, -13.424], [-1.856, 2.169, -12.612], [-4.019, -1.669, -12.535], [-2.715, 3.17, -11.678], [-1.561, 4.219, -11.17], [-3.479, 2.879, -10.231], [-1.233, 1.255, -10.146], [-3.514, 0.107, -10.096], [-1.909, -0.19, -9.858], [-4.353, -1.183, -9.595], [-1.555, -0.829, -8.031], [-4.571, -0.928, -7.799], [-3.08, 1.771, -7.61], [-1.543, 2.682, -7.355], [-4.622, 2.633, -7.224], [-3.065, 0.01, -7.206], [-3.066, -0.021, -5.313], [-0.029, -0.006, -5.322], [-1.521, 2.691, -5.381], [-0.009, 1.778, -4.735], [-1.54, 4.431, -4.711], [-3.069, 1.782, -4.752], [0.0, 1.776, -2.831], [-1.538, 4.441, -2.831], [-3.077, 1.776, -2.831], [-1.538, 0.888, -2.204], [-3.077, -1.776, -2.204], [0.0, 3.553, -2.204], [-1.538, 0.888, -0.317], [-3.077, -1.776, -0.317], [0.0, 3.553, -0.317], [-3.077, 0.0, 0.314], [0.0, 0.0, 0.314], [-1.538, 2.664, 0.314], [-3.077, 0.0, 2.206], [0.0, 0.0, 2.206], [-1.538, 2.664, 2.206], [-1.538, 0.888, 2.831], [-3.077, -1.776, 2.831], [0.0, 3.553, 2.831], [-1.539, 0.888, 4.724], [-3.076, -1.775, 4.722], [-0.0, 3.553, 4.724], [0.0, 1.776, 5.345], [-1.539, 4.44, 5.347], [-3.077, 1.778, 5.345], [-3.078, 1.78, 7.239], [-4.614, -0.89, 7.239], [-1.541, 4.44, 7.243], [-1.534, 2.66, 7.865], [-3.079, 0.008, 7.864], [-0.004, 5.328, 7.867], [-1.526, 2.656, 9.764], [-3.08, 0.018, 9.763], [-0.009, 5.326, 9.77], [-1.551, 4.435, 10.364], [-4.603, -0.891, 10.386], [-3.075, 1.791, 10.387], [-1.76, 4.316, 11.99], [-4.396, -1.002, 12.029], [-3.07, 2.03, 12.03], [-3.068, 3.563, 12.624], [-2.982, -1.726, 14.258], [-0.662, -0.367, 14.414], [-2.22, -0.322, 15.398], [-4.546, -1.674, 15.417], [-2.145, 2.183, 15.437], [-4.496, 0.921, 15.462], [-1.446, 3.59, 16.403], [-3.714, 2.274, 16.407], [-3.734, -0.388, 16.455], [-1.416, 0.919, 16.454], [-1.426, 3.584, 18.448], [-3.729, 2.255, 18.45], [-1.423, 0.921, 18.478], [-3.732, -0.407, 18.471], [-1.426, 3.584, 20.454], [-3.732, 2.252, 20.454], [-1.426, 0.923, 20.468], [-3.734, -0.41, 20.471], [-0.654, 4.912, 21.498], [-2.963, 3.584, 21.501], [-0.658, 2.259, 21.512], [-2.967, 0.922, 21.513], [0.106, 0.913, 22.514], [-2.183, -0.413, 22.511], [0.111, 3.593, 22.537], [-2.199, 2.256, 22.529], [-2.218, 2.337, 24.688], [0.09, 3.697, 24.819], [-2.22, -0.32, 24.682], [0.075, 1.035, 24.635]]}, "structure_relaxed_in_r2scan": {"lattice_angstrom": [[0.0, 5.329, 0.0], [-4.615, -2.664, 0.0], [2.741, 3.934, 42.611]], "species": ["Co", "Co", "Co", "Co", "O", "O", "O", "Si", "O", "O", "Si", "O", "O", "O", "O", "Si", "Si", "C", "C", "C", "Si", "Si", "Si", "C", "C", "C", "Si", "Si", "Si", "C", "C", "C", "Si", "Si", "Si", "C", "C", "C", "Si", "Si", "Si", "C", "C", "C", "Si", "Si", "Si", "C", "C", "C", "Si", "Si", "Si", "C", "C", "C", "Si", "Si", "Si", "C", "C", "C", "Si", "Si", "Si", "O", "O", "O", "Si", "O", "O", "Co", "Co", "Co", "Co", "O", "O", "O", "O", "Pt", "Pt", "Pt", "Pt", "O", "O", "O", "O", "Co", "Co", "Co", "Co", "O", "O", "O", "O", "Pt", "Pt", "Pt", "Pt"], "cartesian_positions_angstrom": [[-1.268, 2.376, -15.938], [-3.427, -1.766, -15.821], [-0.981, -0.608, -15.709], [-2.99, 0.847, -15.468], [-3.992, 2.167, -14.832], [-4.549, -0.537, -14.672], [-1.711, 0.241, -14.185], [-0.716, 1.345, -13.415], [-1.858, 2.159, -12.592], [-4.06, -1.71, -12.498], [-2.732, 3.156, -11.665], [-1.585, 4.233, -11.19], [-3.471, 2.893, -10.193], [-1.239, 1.255, -10.141], [-3.521, 0.12, -10.08], [-1.913, -0.194, -9.864], [-4.362, -1.17, -9.59], [-1.557, -0.83, -8.037], [-4.575, -0.926, -7.795], [-3.088, 1.767, -7.606], [-1.535, 2.686, -7.344], [-4.64, 2.643, -7.212], [-3.064, -0.009, -7.195], [-3.07, -0.023, -5.308], [-0.024, -0.01, -5.316], [-1.526, 2.687, -5.376], [-0.01, 1.773, -4.725], [-1.54, 4.433, -4.704], [-3.07, 1.777, -4.742], [0.0, 1.776, -2.831], [-1.538, 4.441, -2.831], [-3.077, 1.776, -2.831], [-1.538, 0.888, -2.204], [-3.077, -1.776, -2.204], [0.0, 3.553, -2.204], [-1.538, 0.888, -0.317], [-3.077, -1.776, -0.317], [0.0, 3.553, -0.317], [-3.077, 0.0, 0.314], [0.0, 0.0, 0.314], [-1.538, 2.664, 0.314], [-3.077, 0.0, 2.206], [0.0, 0.0, 2.206], [-1.538, 2.664, 2.206], [-1.538, 0.888, 2.831], [-3.077, -1.776, 2.831], [0.0, 3.553, 2.831], [-1.541, 0.886, 4.721], [-3.076, -1.774, 4.718], [0.002, 3.551, 4.721], [-0.0, 1.774, 5.345], [-1.537, 4.439, 5.348], [-3.077, 1.78, 5.346], [-3.076, 1.779, 7.233], [-4.611, -0.891, 7.232], [-1.541, 4.439, 7.237], [-1.531, 2.658, 7.863], [-3.078, 0.008, 7.865], [-0.004, 5.326, 7.866], [-1.525, 2.652, 9.757], [-3.08, 0.015, 9.758], [-0.009, 5.322, 9.763], [-1.549, 4.433, 10.355], [-4.606, -0.894, 10.377], [-3.075, 1.785, 10.377], [-1.762, 4.307, 11.981], [-4.394, -1.007, 12.021], [-3.072, 2.026, 12.02], [-3.069, 3.556, 12.606], [-2.991, -1.731, 14.245], [-0.675, -0.357, 14.407], [-2.222, -0.322, 15.385], [-4.566, -1.678, 15.399], [-2.168, 2.198, 15.445], [-4.51, 0.934, 15.463], [-1.451, 3.59, 16.417], [-3.727, 2.276, 16.423], [-3.748, -0.381, 16.431], [-1.438, 0.934, 16.434], [-1.432, 3.589, 18.435], [-3.735, 2.26, 18.438], [-1.432, 0.927, 18.45], [-3.741, -0.4, 18.443], [-1.43, 3.59, 20.447], [-3.732, 2.257, 20.446], [-1.429, 0.93, 20.452], [-3.737, -0.406, 20.456], [-0.658, 4.922, 21.492], [-2.967, 3.592, 21.495], [-0.657, 2.264, 21.502], [-2.969, 0.924, 21.504], [0.104, 0.918, 22.507], [-2.184, -0.407, 22.508], [0.107, 3.6, 22.528], [-2.202, 2.26, 22.523], [-2.197, 2.299, 24.692], [0.145, 3.617, 24.795], [-2.172, -0.371, 24.761], [0.097, 0.995, 24.687]]}}], "notes_on_the_results": {"notes": ["in its cell the two crystals have mixed, so the interface isn't abrupt: the barrier there is that of the mixed layer found, and not of the contact's own crystal and face, and the interface energy includes the heat of that reaction, as far as this thin cell and short search let it go", "the search could add or remove atoms at the chemical potentials given, as if from a reservoir, and the interface energy includes what that gained; had the two crystals been their only source, with pure elements left over, the same cells would give −2.78 J/m², or less if those elements reacted in turn"]}, "run_times": ["structure search with the learned potential PET-MAD, 2 runs (99 to 201 atoms): 673 to 1,109 s each on 16 vCPUs (AMD EPYC).", "r²SCAN relaxation in our DFT code (99 atoms): 184 s on 16 vCPUs (AMD EPYC).", "r²SCAN single point in our DFT code (99 atoms): 375 s on 16 vCPUs (AMD EPYC)."]}